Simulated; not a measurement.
{"formula": "P", "space_group": "P-1", "property": "lattice thermal conductivity", "of": {"temperature_K": 300}, "method": {"name": "the phonons' Boltzmann equation with three-phonon, four-phonon and isotope scattering, and wave-like tunnelling between branches, on forces from r²SCAN+rVV10", "program": "The DFT code, phono3py 4.13 and FourPhonon 1.3, with our own scripts for the force constants", "known_error": "In our test of r²SCAN+rVV10 near 300 K on 14 crystals of layers or chains, and none of molecules, it was typically a factor of 1.4 from the measured value, and mostly too high."}, "notes": ["The conductivity is a mean over directions, for the perfect lattice as it is at 0 K, whether or not that survives to this temperature.", "The force constants were fitted to the forces in 142 randomly displaced supercells.", "Across weak bonds the value is the least sure: in three layered crystals, other random supercells moved it by 11 to 24%, and the ratio of the best direction to the worst by up to 37%.", "The strongest bonds set the cubic forces' share, which says little of a loosely held atom.", "The carriers' medians are weighted by the heat that each mode carries, and that of the free path needn't be the product of the other two. These medians follow whichever modes still carry the heat, so more scattering can raise them.", "The carriers' speed along a direction is only its part that way, and the figures that name no direction are of the mean.", "Branches are counted from the lowest at each wavevector.", "The phonons' mesh has 105 wavevectors, and a listed mode's share of the heat is that of all its equivalent wavevectors together. The modes nearest Γ also stand for the longer waves that the mesh misses, so their shares, and those of the lowest frequencies, depend on the mesh.", "Tunnelling between branches is in the conductivity, and is left out of the shares of the heat and of the medians.", "Wavevectors q are in the reciprocal axes of the conventional cell.", "The remaining notes are on the crystal's structure and ground state.", "The gap in r²SCAN+rVV10 is typically 20 to 30% too narrow, by our tests."], "structure": {"cell": {"a": 7.134, "b": 11.684, "c": 12.376, "alpha": 105.01, "beta": 107.13, "gamma": 96.34}, "sites": [["P", "2i", 0.0042, 0.4296, 0.3366], ["P", "2i", 0.0362, 0.9495, 0.4209], ["P", "2i", 0.0379, 0.1029, 0.3457], ["P", "2i", 0.0369, 0.4732, 0.7955], ["P", "2i", 0.0467, 0.9887, 0.8463], ["P", "2i", 0.0822, 0.4172, 0.0656], ["P", "2i", 0.1193, 0.8342, 0.9082], ["P", "2i", 0.181, 0.2699, 0.1344], ["P", "2i", 0.2305, 0.6585, 0.3328], ["P", "2i", 0.2344, 0.8273, 0.6478], ["P", "2i", 0.2422, 0.7243, 0.7733], ["P", "2i", 0.2506, 0.1858, 0.6565], ["P", "2i", 0.2574, 0.7756, 0.2233], ["P", "2i", 0.2898, 0.3689, 0.3291], ["P", "2i", 0.2981, 0.2406, 0.8481], ["P", "2i", 0.3635, 0.0808, 0.9054], ["P", "2i", 0.3842, 0.6705, 0.089], ["P", "2i", 0.4038, 0.499, 0.129], ["P", "2i", 0.4627, 0.5449, 0.3249], ["P", "2i", 0.4889, 0.9737, 0.7723], ["P", "2i", 0.489, 0.0825, 0.65]], "relaxed_in": "r²SCAN+rVV10", "starting_structure": "a calculated one from the Materials Project"}, "values": {"conductivity_W_per_m_K": 6.4, "conductivity_by_axis_W_per_m_K": {"a": 4.2, "b": 12, "c": 3.6}, "principal_conductivities_W_per_m_K": [0.96, 1.3, 17], "isotopically_pure_conductivity_W_per_m_K": 6.4, "conductivity_in_100_nm_grains_W_per_m_K": 4.2, "conductivity_by_axis_within_one_100_nm_grain_W_per_m_K": {"a": 2.8, "b": 7.9, "c": 2.4}, "frequency_below_which_heat_is_carried_in_100_nm_grains_cm-1": {"50%": 88, "90%": 210}, "percent_of_heat_by_the_lowest_three_branches_in_100_nm_grains": 20, "lattice_thermal_diffusivity_mm2_per_s": 4.1, "isochoric_heat_capacity_MJ_per_m3_K": 1.55, "heat_carriers": {"median_free_path_nm": 37, "median_speed_km_per_s": 2.9, "median_lifetime_ps": 12, "percent_of_heat_capacity_that_carries_half_the_heat": 1.6}, "heat_carriers_along_the_best_direction": {"median_speed_km_per_s": 3.2, "median_lifetime_ps": 11, "percent_of_heat_capacity_that_carries_half_the_heat": 1.4}, "heat_carriers_along_the_worst_direction": {"median_speed_km_per_s": 0.97, "median_lifetime_ps": 22, "percent_of_heat_capacity_that_carries_half_the_heat": 0.4}, "frequency_below_which_heat_is_carried_cm-1": {"50%": 71, "90%": 203}, "percent_of_heat_by_frequency_cm-1": {"0 to 25": 9, "25 to 50": 32, "50 to 75": 11, "75 to 100": 15, "100 to 125": 5, "125 to 150": 9, "150 to 175": 4, "175 to 200": 5, "200 to 225": 8, "over 225": 3}, "percent_of_heat_by_branch": {"1": 7, "2": 13, "3": 10, "4": 10, "5": 1, "6": 1, "7 to 126": 57}, "modes_that_carry_the_most_heat": [{"branch": 3, "at": "q = (1/7, 0, −1/7)", "equivalent_wavevectors": 2, "frequency_cm-1": 33, "speed_km_per_s": 7.7, "lifetime_ps": 54, "percent_of_heat": 7.3}, {"branch": 4, "at": "q = (0, 1/5, −1/3)", "equivalent_wavevectors": 2, "frequency_cm-1": 44, "speed_km_per_s": 6.2, "lifetime_ps": 25, "percent_of_heat": 2.9}, {"branch": 4, "at": "q = (0, 1/5, 0)", "equivalent_wavevectors": 2, "frequency_cm-1": 43, "speed_km_per_s": 6.8, "lifetime_ps": 25, "percent_of_heat": 2.2}, {"branch": 2, "at": "q = (−1/7, 1/5, 1/7)", "equivalent_wavevectors": 2, "frequency_cm-1": 19, "speed_km_per_s": 4.9, "lifetime_ps": 43, "percent_of_heat": 2.1}, {"branch": 2, "at": "q = (1/7, 0, −10/21)", "equivalent_wavevectors": 2, "frequency_cm-1": 34, "speed_km_per_s": 5.8, "lifetime_ps": 25, "percent_of_heat": 1.8}, {"branch": 11, "at": "q = (1/7, 1/5, −1/7)", "equivalent_wavevectors": 2, "frequency_cm-1": 71, "speed_km_per_s": 6.2, "lifetime_ps": 24, "percent_of_heat": 1.7}, {"branch": 4, "at": "q = (0, 1/5, 1/3)", "equivalent_wavevectors": 2, "frequency_cm-1": 44, "speed_km_per_s": 5.5, "lifetime_ps": 27, "percent_of_heat": 1.7}, {"branch": 2, "at": "q = (−2/7, 2/5, 2/7)", "equivalent_wavevectors": 2, "frequency_cm-1": 35, "speed_km_per_s": 5.4, "lifetime_ps": 25, "percent_of_heat": 1.2}], "heat_capacity_weighted_anharmonic_linewidth_percent_of_frequency": 0.74, "cubic_forces_at_classical_thermal_displacements_percent_of_harmonic": 14, "four_phonon_percent_of_heat_carrying_phonons_scattering": 12, "tunnelling_percent_of_conductivity": 3}, "measured": ["Measured on P (cubic P4, I-43m): thermal conductivity 0.235 W/(m K) (298 K).", "Measured on P (P4): thermal conductivity 0.235 W/(m K) (300 K).", "Measured on P (Cmce): thermal conductivity 34 W/(m K) (along c, 295 K, time-domain thermoreflectance).", "Measured on P (Cmce): thermal conductivity 28 W/(m K) (along c, 300 K, beam-offset time-domain thermoreflectance).", "Measured on P (white (alpha, bcc), I-43m): thermal conductivity 0.00235 W/(cm K) (300 K, recommended value)."], "ground_state": {"method": "r²SCAN+rVV10", "program": "dft", "energy_above_hull_meV_per_atom": 0, "magnetic_order": "none"}, "notes_on_the_results": {"notes": ["The direction of the lowest principal value lies 31° from the normal to b and c.", "The conductivity would be 17% higher without four-phonon scattering, and 2% lower in the relaxation-time approximation.", "Our own correction for the longest sound waves, which phono3py's mesh samples poorly, gives 11% of the conductivity.", "The grains' walls are taken to scatter every phonon. The conductivity in grains includes 0.21 W/(m K) of tunnelling, which was calculated again with the walls' scattering added to the modes' widths. The values by axis within one grain include tunnelling.", "Tunnelling isn't calculated again for the mean values without four-phonon scattering and with one isotope of each element, but is held at 0.20 W/(m K).", "By the fitted force constants, the lowest optical mode at Γ is 39 cm⁻¹; and the lowest mode of the waves that double the cell, at q = (0, 0, 1/2), is 16 cm⁻¹. Under 40 cm⁻¹ the fit can be off by tens of cm⁻¹, and can hide a weak instability.", "A separate calculation of its harmonic spectrum, by frozen waves, found no imaginary mode at its own wavevectors."]}, "run_times": {"this_property": ["Drawing of randomly displaced supercells: 9 s on 4 vCPUs (AMD EPYC).", "r²SCAN+rVV10 single point, 146 runs: from 11 s (126 atoms, 2 k-points) to 1.9 min (210 atoms, 2×2×2 k-mesh) on 16 vCPUs, summing to 70 min.", "phono3py and FourPhonon, phonon Boltzmann transport with three-phonon scattering and randomly sampled four-phonon processes, after a fit of force constants to given forces (42 atoms, 105 three-phonon q-points): 1.7 h on 16 vCPUs (AMD EPYC).", "Together these used 45 vCPU-hours."]}}